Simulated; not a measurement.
{"formula": "CaCoSn2", "space_group": "Cmcm", "property": "magnetic moments under pressure", "method": {"name": "r²SCAN, from cells of slightly less and more volume with the shape and atoms relaxed, at 0 K", "program": "dft", "known_error": "In our tests of r²SCAN on three strongly magnetic metals, the net moment's fall with pressure was within 12% of the measured one in two of them, but three times too small in YFe₂, and in 29 crystals whose d ln m/d ln V was 1 or more, another meta-GGA found no magnetic order in half, and typically differed by a factor of two in the rest."}, "notes": ["The values leave out spin–orbit coupling.", "The remaining notes are on the crystal's structure and ground state.", "r²SCAN puts the magnetic metals Cr, Fe and Co too low in energy beside many of their compounds, so one that has been made can seem unstable, most of all where that element is among its competing phases."], "caution": "The crystal's structure or ground state is in some doubt; see the notes after the results.", "values": {"log_moment_slope_with_log_volume": 8.42, "hydrostatic_bulk_modulus_GPa": 56.1}, "structure": {"cell": {"a": 4.197, "b": 11.048, "c": 7.338}, "sites": [["Ca", "4c", 0, 0.0615, 0.25], ["Co", "4c", 0, 0.7871, 0.25], ["Sn", "8f", 0, 0.3491, 0.049]], "relaxed_in": "r²SCAN", "starting_structure": "a calculated one from the Alexandria database"}, "ground_state": {"method": "r²SCAN", "program": "dft", "energy_above_hull_meV_per_atom": 105, "magnetic_order": "antiferromagnetic"}, "notes_on_the_results": {"notes": ["With 2% less and more volume (steps of 0.02 in ln V), and the shape and atoms relaxed, in the same magnetic order, the pressure changes by +1.18 and −1.06 GPa, which is a bulk modulus of 56.1 GPa. Each 1% of volume changes a by 0.15%, b by 0.51% and c by 0.34%.", "The integral of the spin density's size, which is 0.24 μB per atom, changes by −18.71% when squeezed and by +14.97% when stretched, so d ln m/d ln V is 8.42.", "The remaining notes are on the crystal's structure and ground state.", "Only some starts reach its moments, and DFT often gives such a metal moments that the real one lacks, so this one's may not be real."]}, "run_times": {"this_property": ["r²SCAN relaxation in a fixed cell, 6 runs (16 atoms, 270 k-points, spin-polarised): from 45 s (3 steps) to 75 s (4 steps) on 16 vCPUs (AMD EPYC), summing to 5.8 min."]}}